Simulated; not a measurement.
{"formula": "YRhIr2B", "space_group": "P4/mmm", "property": "orbital make-up of the electronic states", "method": {"name": "r²SCAN, with Löwdin's projections of the states", "program": "our DFT code", "known_error": "In our tests on 61 crystals, our DFT code and VASP agreed within 0.05 eV on a centre and 1 point on a share nine times in ten, but another choice of orbitals often changes a share by 10 to 60% of itself, and typically moves a centre by 0.1 eV, or by 0.3 for an early metal's d and 0.7 for a metal's p."}, "notes": ["Our DFT code projects the states on free atoms' orbitals, made orthogonal by Löwdin's method, and our own script averages over energy, so counts and shares are approximate.", "A shell's centre is the mean energy of the middle 80% of its filled states, over all its element's atoms, and its marks are the means around their 10% and 90% points. Its count includes its share of the bonds, so a formally empty shell has one too.", "Energies are from the Fermi level, and states are counted down to −12 eV, or −17 for Y 4d and B 2p. A shell may have gaps between its marks, so its centre is a mean and needn't be a level. Weight in a distant band can pull a mark far out, and the centre too.", "Densities of states are of both spins, and are converged to about 5%, except beside narrow peaks and in dips. Those at the Fermi level are averaged over about 0.1 eV, so beside a steep edge they take in its tail.", "The rest of the states lies in shells that aren't named, such as most elements' outer s, or in no orbital, as between the atoms. Most metals' empty p shells aren't projected on, so their neighbours' counts and shares take in part of that weight.", "The d shell of Y is wide enough to take in part of the neighbours' states, so its weight in the filled states and at the Fermi level can be too high.", "These states are calculated without spin–orbit coupling, which would split Ir 5d."], "structure": {"cell": {"a": 4.178, "c": 4.22}, "sites": [["Y", "1a", 0, 0, 0], ["Rh", "1c", 0.5, 0.5, 0], ["Ir", "2e", 0, 0.5, 0.5], ["B", "1d", 0.5, 0.5, 0.5]], "relaxed_in": "r²SCAN", "starting_structure": "a calculated one from the Alexandria database"}, "values": {"filled_shells": {"Y 4d": {"electrons_per_atom": 2.0, "centre_eV": -3.07, "lower_mark_eV": -5.6, "upper_mark_eV": -1.1}, "Rh 4d": {"electrons_per_atom": 8.3, "centre_eV": -2.8, "lower_mark_eV": -5.4, "upper_mark_eV": -1.0}, "Ir 5d": {"electrons_per_atom": 7.9, "centre_eV": -3.05, "lower_mark_eV": -5.7, "upper_mark_eV": -1.1}, "B 2p": {"electrons_per_atom": 2.6, "centre_eV": -5.14, "lower_mark_eV": -7.3, "upper_mark_eV": -1.9}}, "states_at_the_fermi_level_per_eV_per_atom": 0.58, "mean_states_per_eV_per_atom_in_ranges_from_the_fermi_level": {"−1.5 to 0 eV": 0.72, "−0.3 to 0 eV": 0.51, "0 to 0.3 eV": 0.56, "0 to 1.5 eV": 0.27}, "shares_at_the_fermi_level_percent": {"Ir 5d": 58, "Rh 4d": 37, "Y 4d": 1, "B 2p": 1, "the rest": 3}, "states_at_the_fermi_level_per_eV_per_atom_of_its_element": {"Y 4d": 0.043, "Rh 4d": 1.05, "Ir 5d": 0.83, "B 2p": 0.023}}, "ground_state": {"method": "r²SCAN", "program": "our DFT code", "energy_above_hull_meV_per_atom": 10, "magnetic_order": "none"}, "notes_on_the_results": {"notes": ["Within 1.5 eV of the Fermi level the density of states, per eV and atom and averaged over about 0.1 eV, is highest (1.72) at −1.45 eV. Within 1.5 eV of the Fermi level it is lowest (0.033) at +0.70 eV."]}, "run_times": {"this_property": ["Our DFT code, r²SCAN single point with density of states (5 atoms, 9×9×9 k-mesh, 16×16×16 k-mesh for the density of states): 22 s on 4 vCPUs (AMD EPYC)."]}}